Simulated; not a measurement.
{"series": "A radical breaks one of a surface atom's bonds (the etchant: H; the surface: Ge(100)-(2×1), with one H on each dimer atom; the site: 1; the atom's end groups at first: H; the atom that the radical attacks: the reacting one; the kind of bond: one to the solid; the earlier steps' gas: H₂)", "what_changes": "the number of earlier steps on that atom, and where an atom has unlike bonds the one that breaks", "about": "These values are gathered from the members' own records, and the series may have further members that aren't given here. A pair of members is compared in the methods that have both. The methods disagree on it if two put it in opposite orders, each by more than any stated margin, and it's otherwise too close to tell if one is within that margin. Signs are counted likewise. A percentage is null where the mean size is within the margin. Agreement between methods doesn't show that they're right.", "quantities": [{"quantity": "the largest rise on the whole way from the reactants to the products, any desorption included, in eV", "methods_and_checks": [{"for": ["0, (*Ge)₂(*GeH)GeH, bond to *GeH (a dimer bond)", "1, (*Ge)₂GeH₂, bond to *Ge (a back bond)"], "about": "Plane-wave PAW DFT on slabs in VASP 6.6.1, with no zero-point terms. A learned potential proposed the structures, r²SCAN+rVV10 converged them, and any other method is a single point on those. For five abstractions of H from silanes and germane by H or Br atoms in the gas, whose measured activation energies are 0.03 to 0.22 eV, r²SCAN+rVV10 and HSE06-D3(BJ) gave no barrier, and CCSD(T) on r²SCAN+rVV10's paths was 67% too low, so all missed our mark. The highest step of one atom's removal didn't predict the measured activation energies of eight whole etches of Si and SiO₂, and missed our mark. Three of those, all by halogens or their atoms, had a stage for which no path to a stable product was found, and the other five were off by 0.8 eV on average (about 80%). These checks, and any counts of repeated searches, are from calculations in our DFT code, another code. The quickest 26 of 28 steps that were searched afresh in both codes had the same sort of outcome, though in one a search found only a part of the path. Their r²SCAN+rVV10 barriers and other energies differed by a mean 0.018 eV (under 2%), and by at most 0.05 eV but for two reaction energies (0.13 and 0.28 eV), whose searches probably found different products. The other 2 weren't compared. RPBE has no dispersion term, so can put a state that dispersion binds, as it does a large adsorbed molecule, far too high. The methods' agreement is therefore also counted without it. A value “on a cluster” is a hybrid's on the slab, corrected to the named method on a cluster that is cut from it, and so isn't independent of that hybrid's."}, {"for": ["2, (*Ge)GeH₃, bond to *Ge (a back bond)"], "about": "Plane-wave PAW DFT on slabs in VASP 6.6.1, with no zero-point terms. A learned potential proposed the structures, r²SCAN+rVV10 converged them, and any other method is a single point on those. For five abstractions of H from silanes and germane by H or Br atoms in the gas, whose measured activation energies are 0.03 to 0.22 eV, r²SCAN+rVV10 and HSE06-D3(BJ) gave no barrier, and CCSD(T) on r²SCAN+rVV10's paths was 67% too low, so all missed our mark. The highest step of one atom's removal didn't predict the measured activation energies of eight whole etches of Si and SiO₂, and missed our mark. Three of those, all by halogens or their atoms, had a stage for which no path to a stable product was found, and the other five were off by 0.8 eV on average (about 80%). These checks, and any counts of repeated searches, are from calculations in our DFT code, another code. The quickest 26 of 28 steps that were searched afresh in both codes had the same sort of outcome, though in one a search found only a part of the path. Their r²SCAN+rVV10 barriers and other energies differed by a mean 0.018 eV (under 2%), and by at most 0.05 eV but for two reaction energies (0.13 and 0.28 eV), whose searches probably found different products. The other 2 weren't compared. RPBE has no dispersion term, so can put a state that dispersion binds, as it does a large adsorbed molecule, far too high. The methods' agreement is therefore also counted without it."}], "members": [{"member": "0, (*Ge)₂(*GeH)GeH, bond to *GeH (a dimer bond)", "note": "No saddle was found. Its own record lists a doubt. Its path was found by leading the etchant in along one line, and a free one may react elsewhere first.", "r²SCAN+rVV10": 0.0}, {"member": "1, (*Ge)₂GeH₂, bond to *Ge (a back bond)", "note": "No saddle was found. Its own record lists a doubt. A search for the etchant's first reaction there has a record of its own. Its path was found by leading the etchant in along one line, and a free one may react elsewhere first.", "r²SCAN+rVV10": 0.0}, {"member": "2, (*Ge)GeH₃, bond to *Ge (a back bond)", "note": "No saddle was found. Its own record lists a doubt. Earlier steps left its group in a pit, and the value includes the relief of any strain there.", "r²SCAN+rVV10": 0.26, "HSE06-D3(BJ)": 0.37, "rev-vdW-DF2": 0.27, "RPBE": 0.0}]}, {"quantity": "the reaction energy, in eV", "methods_and_checks": [{"for": ["0, (*Ge)₂(*GeH)GeH, bond to *GeH (a dimer bond)", "1, (*Ge)₂GeH₂, bond to *Ge (a back bond)"], "about": "Plane-wave PAW DFT on slabs in VASP 6.6.1, with no zero-point terms. A learned potential proposed the structures, r²SCAN+rVV10 converged them, and any other method is a single point on those. For five abstractions of H from silanes and germane by H or Br atoms in the gas, whose measured activation energies are 0.03 to 0.22 eV, r²SCAN+rVV10 and HSE06-D3(BJ) gave no barrier, and CCSD(T) on r²SCAN+rVV10's paths was 67% too low, so all missed our mark. The highest step of one atom's removal didn't predict the measured activation energies of eight whole etches of Si and SiO₂, and missed our mark. Three of those, all by halogens or their atoms, had a stage for which no path to a stable product was found, and the other five were off by 0.8 eV on average (about 80%). These checks, and any counts of repeated searches, are from calculations in our DFT code, another code. The quickest 26 of 28 steps that were searched afresh in both codes had the same sort of outcome, though in one a search found only a part of the path. Their r²SCAN+rVV10 barriers and other energies differed by a mean 0.018 eV (under 2%), and by at most 0.05 eV but for two reaction energies (0.13 and 0.28 eV), whose searches probably found different products. The other 2 weren't compared. RPBE has no dispersion term, so can put a state that dispersion binds, as it does a large adsorbed molecule, far too high. The methods' agreement is therefore also counted without it. A value “on a cluster” is a hybrid's on the slab, corrected to the named method on a cluster that is cut from it, and so isn't independent of that hybrid's."}, {"for": ["2, (*Ge)GeH₃, bond to *Ge (a back bond)"], "about": "Plane-wave PAW DFT on slabs in VASP 6.6.1, with no zero-point terms. A learned potential proposed the structures, r²SCAN+rVV10 converged them, and any other method is a single point on those. For five abstractions of H from silanes and germane by H or Br atoms in the gas, whose measured activation energies are 0.03 to 0.22 eV, r²SCAN+rVV10 and HSE06-D3(BJ) gave no barrier, and CCSD(T) on r²SCAN+rVV10's paths was 67% too low, so all missed our mark. The highest step of one atom's removal didn't predict the measured activation energies of eight whole etches of Si and SiO₂, and missed our mark. Three of those, all by halogens or their atoms, had a stage for which no path to a stable product was found, and the other five were off by 0.8 eV on average (about 80%). These checks, and any counts of repeated searches, are from calculations in our DFT code, another code. The quickest 26 of 28 steps that were searched afresh in both codes had the same sort of outcome, though in one a search found only a part of the path. Their r²SCAN+rVV10 barriers and other energies differed by a mean 0.018 eV (under 2%), and by at most 0.05 eV but for two reaction energies (0.13 and 0.28 eV), whose searches probably found different products. The other 2 weren't compared. RPBE has no dispersion term, so can put a state that dispersion binds, as it does a large adsorbed molecule, far too high. The methods' agreement is therefore also counted without it."}], "members": [{"member": "0, (*Ge)₂(*GeH)GeH, bond to *GeH (a dimer bond)", "note": "Its own record lists a doubt.", "r²SCAN+rVV10": -1.33, "HSE06-D3(BJ)": -1.28, "rev-vdW-DF2": -1.4, "RPBE": -1.18, "ωB97M-V on a cluster": -1.39}, {"member": "1, (*Ge)₂GeH₂, bond to *Ge (a back bond)", "note": "Its own record lists a doubt. A search for the etchant's first reaction there has a record of its own.", "r²SCAN+rVV10": -1.08, "HSE06-D3(BJ)": -1.0, "rev-vdW-DF2": -1.22, "RPBE": -1.05, "ωB97M-V on a cluster": -1.1}, {"member": "2, (*Ge)GeH₃, bond to *Ge (a back bond)", "note": "Its own record lists a doubt. Earlier steps left its group in a pit, and the value includes the relief of any strain there.", "r²SCAN+rVV10": -1.4, "HSE06-D3(BJ)": -1.18, "rev-vdW-DF2": -1.58, "RPBE": -2.06}], "agreement": {"margin": 0.03, "all methods but RPBE and ωB97M-V on a cluster": {"on_each_member's_sign": {"agree": 3, "disagree": 0}, "on_each_pair's_order": {"agree": 2, "disagree": 1}}, "all methods": {"on_each_member's_sign": {"agree": 3, "disagree": 0}, "on_each_pair's_order": {"agree": 2, "disagree": 1}}, "HSE06-D3(BJ) against r²SCAN+rVV10": {"on_each_member's_sign": {"agree": 3, "disagree": 0}, "on_each_pair's_order": {"agree": 2, "disagree": 1}, "mean_difference": 0.117, "mean_absolute_difference_as_percent_of_the_mean_size": 9.2, "mean_absolute_difference_in_changes_between_members_as_percent_of_their_mean_size": 53.1}, "rev-vdW-DF2 against r²SCAN+rVV10": {"on_each_member's_sign": {"agree": 3, "disagree": 0}, "on_each_pair's_order": {"agree": 3, "disagree": 0}, "mean_difference": -0.13, "mean_absolute_difference_as_percent_of_the_mean_size": 10.2, "mean_absolute_difference_in_changes_between_members_as_percent_of_their_mean_size": 34.4}, "RPBE against r²SCAN+rVV10": {"on_each_member's_sign": {"agree": 3, "disagree": 0}, "on_each_pair's_order": {"agree": 3, "disagree": 0}, "mean_difference": -0.16, "mean_absolute_difference_as_percent_of_the_mean_size": 22.0, "mean_absolute_difference_in_changes_between_members_as_percent_of_their_mean_size": 253.1}, "ωB97M-V on a cluster against r²SCAN+rVV10": {"on_each_member's_sign": {"agree": 2, "disagree": 0}, "on_each_pair's_order": {"agree": 1, "disagree": 0}, "mean_difference": -0.04, "mean_absolute_difference_as_percent_of_the_mean_size": 3.3, "mean_absolute_difference_in_changes_between_members_as_percent_of_their_mean_size": 16.0}}}]}